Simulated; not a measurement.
{"defect": "interstitial O", "place": "0.2 Å into the In₀.₅Ga₀.₅As from interface 1, the upper As-terminated (001) face of In₀.₅Ga₀.₅As under Al₂O₃", "stack": "Al₂O₃ on As-terminated In₀.₅Ga₀.₅As(001)", "series": ["interstitial O in a stack of Al₂O₃ on As-terminated In₀.₅Ga₀.₅As(001), by its depth at interface 1, the upper As-terminated (001) face of In₀.₅Ga₀.₅As under Al₂O₃"], "model": "The clean cell has 247 atoms and is 11.8 × 11.7 Å in the plane. It repeats 20 Å of In₀.₅Ga₀.₅As and 12 Å of amorphous Al₂O₃, with no vacuum. The cell is a periodic stack of 20 Å of In₀.₅Ga₀.₅As(001), at its own r²SCAN lattice in the plane, and 12 Å of amorphous Al₂O₃, of about 3.2 g/cm³. The alloy is ordered, with In and Ga in alternate planes that are normal to the interface. The channel's two faces have 13 As–Al and 4 As–H bonds, and 4 As–As between their own atoms. The film has just enough oxygen to close every shell. The learned potentials NEP89 and PET-MAD melted the film and cooled it over about 110 ps, with restraints that kept the faces' chosen bonds, the layers and a small dipole, and kept it from crystallising. It was chosen from several such quenches for a clean gap and a weak field in the channel, in r²SCAN. r²SCAN made and undid 12 defects in it, to let it settle, and relaxed its atoms and its period. A real interface has many local structures, and this is only one model. Its faces' As was allowed to bond to the film's metal but not to O, which sets a large dipole. Seven As atoms there are threefold. In HSE06 the film's bands, and probably its defects' levels with them, lie 1.7 eV lower against the channel than on a cation-terminated (001) face, and the barrier for electrons is 1.1 eV in place of 2.8. Measured barriers are nearer the latter.", "method": "Plane-wave PAW DFT in our DFT code, with waves that fade out about a cutoff of 510 eV and end at 561, the one k-point (¼, ¼, ¼) and 0.01 eV of Gaussian smearing. The meta-GGA r²SCAN and the screened hybrid HSE06 each relaxed all the atoms, at a fixed lattice. The learned potential PET-MAD, which knows no charge, relaxed 76 starts near this site and proposed 30 forms. Rough neutral single points, and then the relaxed states' orbitals, suggested which charges could be stable with the Fermi level between about -1.6 and 1.4 eV on HSE06's scale below. No charge past ±4 was tried, nor past ±2 in a cell that differs from the clean one only by an O atom or an added H. r²SCAN relaxed the likeliest forms, and some that were built by rule, with the charge +2, +1 or 0. In each charge that it held, it also relaxed any new form among the lowest two that another learned potential found from those forms and 32 or more distortions. That search had two rounds, whose starts and forms are counted together, repeats included. The second had more and other distortions, and handed up to twice as many forms to r²SCAN. HSE06 relaxed the lowest of them and further starts, with the charge +2, +1 or 0. Each charge's lowest state was then solved again, in every functional, with a free spin and a search for lower electronic states. A charge counts only if it stays at the defect. Its periodic images are removed by this study's own solution of Komsa and Pasquarello's model, with a Gaussian charge and a fitted dipole between layers of calculated permittivity, lined up at the far atoms. As a check, HSE06 relaxed each state again in a cell of twice the area, without that search. A layer's band edges are calculated apart, in the same functional on a k-mesh, and lined up by the potential at its inner atoms. They are the bulk material's, and lack a thin layer's confinement, though a monolayer's are those of the lone sheet. A crystal's have r²SCAN's shift from spin–orbit coupling, which nothing else has, and a glass's lie in the tails of its bands. No energy has vibrations or temperature.", "known_errors": "Against 10 measured levels of dangling bonds at Si and SiC under SiO₂, HSE06 was 0.58 eV off on average (28% of the gap). That failed our check, as it did no better between like cases than predicting no change. On Si its +1/0 levels were on average 0.31 eV too low (28%), and its 0/−1 levels 0.13 eV too high (12%). On SiC those of a C adatom over a second-layer C, which may not be the measured centre, were 2.01 eV too high (62%). Against 46 measured levels of main-group defects in bulk crystals, placed in the middle of such stacks' channels, HSE06 gave a value for 43, and was 0.13 eV off on average (7% of the gap). That missed our marks, but beat predicting no change between like cases. Against 24 measured levels of transition metals placed likewise, HSE06 was 0.18 eV off on average (13% of the gap). That passed our check. Against 9 measured levels in insulators, which are less surely assigned, HSE06 gave a value for 7, and was 0.54 eV off on average (8% of the insulator's calculated gap), mostly too low. That missed our marks, but beat predicting no change between like cases. Against 36 measured valence offsets at insulators, HSE06 was 0.73 eV off on average (36% of their size), mostly too low. That missed our marks, but beat predicting no change between like cases. HSE06's isotropic hyperfine couplings were a median of 22% from 9 measured ones. That missed our marks, but beat predicting no change between like cases. This stack's HSE06 barrier for holes from In₀.₅Ga₀.₅As into amorphous Al₂O₃, as a mean over its interfaces, is 1.17 eV (44%) over one laboratory's measurement. This stack's HSE06 barrier for electrons from the valence edge of In₀.₅Ga₀.₅As into amorphous Al₂O₃, as a mean over its interfaces, is 1.76 eV (52%) under the median of 2 laboratories' measurements. A 4×4 k-mesh moved r²SCAN's formation energies of seven defects by up to 0.03 eV (about 1%) in a stack on Si that is 12 Å wide, and a Si vacancy's by 0.18 eV (about 5%) in one of 11 Å. The search for forms had one round unless the method says two, and it can miss a lower one, above all in a glass. After one round, a harder search put some charge over 0.1 eV lower in r²SCAN in 18 of 70 random defects, by 0.55 eV on average (19% of those formation energies) and up to 1.3. After two, a third round did so in 8 of 50 others, by 0.47 eV on average (23% of those formation energies) and up to 1.0. A state with fewer than two unpaired electrons had our DFT code's light search for lower electronic states, and its standard one lowered none of 180 such states. In 139 defects, VASP's r²SCAN levels on the same structures differed by 0.02 eV on average (0.8% of the first layer's HSE06 gap).", "notes": ["In HSE06 these atoms have left their sites in the clean stack, by up to 1.6 Å: in charge +1 and 0, As97. The energies and levels of such a charge include that rearrangement.", "At a level outside the gap of In₀.₅Ga₀.₅As, one of the two charges would in time give its carrier to those bands. It stays at the defect here, since this thin cell's gap is wider or its own atoms hold it."], "conventions": "Edges, levels and orbitals count from each functional's own valence edge of In₀.₅Ga₀.₅As, where that layer comes nearest to the defect. A formation energy has the Fermi level there, and exchanges atoms with O₂ molecules. Atoms keep their numbers in the clean stack. The near atoms' places count from the defect's centre, with z across the layers. Each is at its periodic image nearest that, so a bond may cross the cell's edge. An IAO charge is an atom's charge in our DFT code's intrinsic atomic orbitals. A distortion includes any shift of whole layers against each other, which so small a cell can exaggerate.", "band_edges_eV": {"HSE06": {"In₀.₅Ga₀.₅As": {"valence": 0.0, "conduction": 0.52}, "amorphous Al₂O₃": {"valence": -4.07, "conduction": 1.37}}, "HISS": {"In₀.₅Ga₀.₅As": {"valence": 0.0, "conduction": 0.84}, "amorphous Al₂O₃": {"valence": -4.67, "conduction": 1.83}}, "TASK": {"In₀.₅Ga₀.₅As": {"valence": 0.0, "conduction": 0.83}, "amorphous Al₂O₃": {"valence": -3.77, "conduction": 2.34}}, "r²SCAN": {"In₀.₅Ga₀.₅As": {"valence": 0.0, "conduction": 0.19}, "amorphous Al₂O₃": {"valence": -3.41, "conduction": 0.96}}, "G₀W₀ from HSE06, in the bulk crystal, on HSE06's scale, with no like correction to the defect's levels": {"known_error": "G₀W₀'s edges aren't shown to be better than the hybrids'. It has no vertex terms or vibrations, its gap of Si is 1.41 eV, or 26% over the 1.12 measured at room temperature, and a start from r²SCAN made seven crystals' gaps 6 to 15% narrower.", "In₀.₅Ga₀.₅As": {"valence": -0.53, "conduction": 0.14}}}, "lowest held charges as the Fermi level rises through the gap of In₀.₅Ga₀.₅As": {"HSE06": ["0"], "HISS": ["0"], "TASK": ["0"], "r²SCAN": ["0"]}, "charge_transition_levels": [{"charges": "+2/+1", "eV": {"HSE06": -0.08, "HISS": -0.16, "TASK": -0.13, "r²SCAN": -0.27}, "against In₀.₅Ga₀.₅As": {"under the valence edge": ["HSE06", "HISS", "TASK", "r²SCAN"]}, "in_HSE06": {"both_charges_can_be_the_lowest": false, "mass_weighted_distortion_angstrom_root_u": 12.7, "note": "The two charges differ in their bonds, so the distortion and any relaxation energy include that rebonding, which may have a barrier.", "from the edges of In₀.₅Ga₀.₅As, eV": {"over_valence": -0.08, "under_conduction": 0.6}, "from the edges of amorphous Al₂O₃, eV": {"over_valence": 3.99, "under_conduction": 1.45}, "at the fixed atoms of charge +2": {"vertical_level_eV": 0.85, "relaxation_energy_eV": 0.93}, "eV in a cell of twice the area": -0.14}}, {"charges": "+2/0", "eV": {"HSE06": -0.15, "HISS": -0.1, "TASK": -0.16, "r²SCAN": -0.31}, "against In₀.₅Ga₀.₅As": {"under the valence edge": ["HSE06", "HISS", "TASK", "r²SCAN"]}, "in_HSE06": {"both_charges_can_be_the_lowest": true, "mass_weighted_distortion_angstrom_root_u": 16.7, "note": "The two charges differ in their bonds, so the distortion and any relaxation energy include that rebonding, which may have a barrier.", "from the edges of In₀.₅Ga₀.₅As, eV": {"over_valence": -0.15, "under_conduction": 0.66}, "from the edges of amorphous Al₂O₃, eV": {"over_valence": 3.93, "under_conduction": 1.51}, "eV in a cell of twice the area": -0.19}}, {"charges": "+1/0", "eV": {"HSE06": -0.21, "HISS": -0.03, "TASK": -0.19, "r²SCAN": -0.35}, "against In₀.₅Ga₀.₅As": {"under the valence edge": ["HSE06", "HISS", "TASK", "r²SCAN"]}, "in_HSE06": {"both_charges_can_be_the_lowest": false, "that without the shift of the whole In₀.₅Ga₀.₅As against the rest": 6.9, "note": "The two charges differ in their bonds, so the distortion and any relaxation energy include that rebonding, which may have a barrier.", "from the edges of In₀.₅Ga₀.₅As, eV": {"over_valence": -0.21, "under_conduction": 0.73}, "from the edges of amorphous Al₂O₃, eV": {"over_valence": 3.86, "under_conduction": 1.58}, "at the fixed atoms of charge +1": {"vertical_level_eV": 0.61, "relaxation_energy_eV": 0.83}, "eV in a cell of twice the area": -0.23}}], "U = E(q+1) + E(q−1) − 2E(q), in eV, by q": {"+1": {"HSE06": -0.13, "HISS": 0.13, "TASK": -0.06, "r²SCAN": -0.08}}, "charge_states": [{"charge": "+2", "formation_energy_eV": {"HSE06": -2.35, "HISS": -2.69, "r²SCAN": -2.15}, "in_HSE06": {"net_spin_moment_mu_B": 0, "atoms": [{"atom": "O248", "bonds_angstrom": {"Al113": 1.746, "As97": 1.755}, "bond_angles_degrees": [125.1], "iao_charge": -0.84}, {"atom": "As83", "bonds_angstrom": {"Ga92": 2.479, "Ga74": 2.495, "As97": 2.601, "In75": 2.975}, "bond_angles_degrees": [100.7, 101.1, 101.3, 103.9, 115.2, 135.3], "iao_charge": -0.1, "iao_charge_in_the_clean_stack": -0.17}, {"atom": "In89", "bonds_angstrom": {"As104": 2.572, "As86": 2.594, "As97": 2.618}, "bond_angles_degrees": [97.4, 113.5, 149.0], "iao_charge": 0.3, "iao_charge_in_the_clean_stack": 0.23}, {"atom": "As97", "bonds_angstrom": {"O248": 1.755, "As83": 2.601, "In89": 2.618, "Ga90": 2.632}, "bond_angles_degrees": [72.7, 105.2, 107.6, 108.6, 109.3, 141.6], "iao_charge": 0.55, "iao_charge_in_the_clean_stack": -0.35}, {"atom": "Al113", "bonds_angstrom": {"O222": 1.726, "O248": 1.746, "O186": 1.851, "O214": 1.876}, "bond_angles_degrees": [97.8, 99.3, 106.7, 107.5, 119.1, 122.6], "iao_charge": 1.35, "iao_charge_in_the_clean_stack": 1.07}, {"atom": "Al184", "bonds_angstrom": {"O215": 1.715, "O187": 1.743, "O172": 1.77, "O221": 1.797}, "bond_angles_degrees": [91.4, 92.3, 96.6, 113.2, 126.2, 131.0], "iao_charge": 1.38, "iao_charge_in_the_clean_stack": 1.35}, {"atom": "O214", "bonds_angstrom": {"Al179": 1.788, "Al135": 1.834, "Al113": 1.876}, "bond_angles_degrees": [104.2, 114.6, 131.7], "iao_charge": -0.9, "iao_charge_in_the_clean_stack": -0.86}], "new_bonds_angstrom": {"As83–As97": 2.6, "As97–O248": 1.76, "Al113–O248": 1.75}, "broken_bonds_angstrom": {"As83–In89": 3.09, "As97–Al113": 3.11, "Al184–O214": 2.87}, "largest_move_of_a_host_atom_angstrom": {"within 5 Å": 1.2, "beyond": 0.37}, "included_correction_for_periodic_images_eV": 0.12, "near_atoms_angstrom": {"O248": [-0.02, -0.49, -0.23], "Al113": [-0.41, 0.15, 1.35], "As97": [-0.7, 0.07, -1.75], "O214": [0.75, 1.59, 1.64], "O186": [-1.98, 1.12, 1.18], "O222": [-0.89, -0.93, 2.6], "O201": [2.48, -0.48, 1.71], "Al135": [0.99, 3.17, 0.74], "Ga90": [0.81, 2.04, -2.62], "Al179": [2.4, 1.13, 2.16], "Al162": [-2.15, 2.92, 1.21], "In89": [-3.06, -1.01, -2.08], "As98": [2.47, 2.82, -1.04], "Al223": [-3.44, 0.29, 1.84], "As100": [2.68, -2.82, -0.7], "As83": [-0.45, -1.82, -3.52], "O153": [-0.61, 3.87, 1.09], "Ga92": [0.84, -3.51, -2.24], "As104": [-3.43, -3.14, -0.69], "O172": [2.26, 1.91, 3.83], "Al184": [0.69, 2.53, 4.35], "O187": [-0.79, 1.7, 4.75], "Ga74": [0.8, -0.73, -5.39], "As86": [-4.03, 0.79, -3.69], "O215": [-0.03, 4.0, 3.86], "In75": [-2.33, -3.57, -5.02], "O221": [1.22, 2.55, 6.07]}}, "change of HSE06's formation energy in a cell of twice the area, eV": 0.07, "higher_forms_without_the_electronic_search": {"HSE06": [{"eV_higher": 0.07, "net_spin_moment_mu_B": 0, "new_bonds_angstrom": {"As81–As97": 2.39, "In89–O248": 2.43, "Ga90–O248": 1.87, "As97–As98": 2.5, "As97–Al135": 2.75, "Al113–O248": 1.78}, "broken_bonds_angstrom": {"As81–Ga90": 4.0, "In89–As97": 4.47, "Ga90–As98": 2.9, "As97–Al113": 4.0, "O139–Al155": 2.64, "Al184–O214": 3.11}}], "r²SCAN": [{"eV_higher": 0.03, "net_spin_moment_mu_B": 0, "new_bonds_angstrom": {"As81–As97": 2.4, "In89–O248": 2.41, "Ga90–O248": 1.88, "As97–As98": 2.52, "As97–Al135": 2.74, "Al113–O248": 1.79}, "broken_bonds_angstrom": {"As81–Ga90": 4.01, "In89–As97": 4.45, "Ga90–As98": 2.88, "As97–Al113": 4.01, "Al184–O214": 3.08}}, {"eV_higher": 0.28, "net_spin_moment_mu_B": 0, "new_bonds_angstrom": {"As83–As97": 2.63, "As97–O248": 1.76, "As100–Al117": 2.81, "Al113–O201": 1.96, "Al113–O248": 1.75}, "broken_bonds_angstrom": {"As83–In89": 3.14, "As97–Al113": 3.2, "Al113–O186": 2.63, "Al184–O214": 2.88}}, {"eV_higher": 0.38, "net_spin_moment_mu_B": 0, "new_bonds_angstrom": {"As97–O186": 2.0, "As97–O248": 1.74, "Al113–O201": 1.85, "Al113–O248": 1.73}, "broken_bonds_angstrom": {"As97–Al113": 3.03, "Al113–O186": 3.0, "O139–Al155": 2.81, "Al184–O214": 2.74}}, {"eV_higher": 0.5, "net_spin_moment_mu_B": 0, "new_bonds_angstrom": {"As83–As97": 2.6, "In89–O248": 2.34, "As97–O248": 1.86, "Al113–O248": 1.77}, "broken_bonds_angstrom": {"In75–As83": 3.11, "In89–As97": 3.15, "As97–Al113": 3.18, "Al184–O214": 3.09}}]}}, {"charge": "+1", "formation_energy_eV": {"HSE06": -2.43, "HISS": -2.86, "r²SCAN": -2.42}, "in_HSE06": {"net_spin_moment_mu_B": 1, "atoms": [{"atom": "O248", "bonds_angstrom": {"Al113": 1.728, "As97": 1.763}, "bond_angles_degrees": [115.4], "iao_charge": -0.84}, {"atom": "As97", "bonds_angstrom": {"O248": 1.763, "Ga90": 2.474, "In89": 2.653}, "bond_angles_degrees": [103.1, 109.1, 128.2], "iao_charge": 0.47, "iao_charge_in_the_clean_stack": -0.35}, {"atom": "Al113", "bonds_angstrom": {"O222": 1.715, "O248": 1.728, "O186": 1.838, "O214": 1.884}, "bond_angles_degrees": [99.5, 99.8, 102.7, 103.4, 123.3, 123.4], "iao_charge": 1.34, "iao_charge_in_the_clean_stack": 1.07}, {"atom": "Al184", "bonds_angstrom": {"O215": 1.722, "O187": 1.748, "O172": 1.784, "O221": 1.839}, "bond_angles_degrees": [88.1, 90.1, 96.0, 108.6, 129.2, 132.6], "iao_charge": 1.37, "iao_charge_in_the_clean_stack": 1.35}, {"atom": "O214", "bonds_angstrom": {"Al179": 1.797, "Al135": 1.866, "Al113": 1.884}, "bond_angles_degrees": [102.8, 112.3, 126.7], "iao_charge": -0.89, "iao_charge_in_the_clean_stack": -0.86}], "new_bonds_angstrom": {"As97–O248": 1.76, "Al113–O248": 1.73}, "broken_bonds_angstrom": {"As97–Al113": 2.95, "Al184–O214": 2.54}, "largest_move_of_a_host_atom_angstrom": {"within 5 Å": 1.37, "beyond": 0.28}, "hirshfeld_spins": {"As97": 0.56, "O248": 0.08}, "hyperfine_couplings_MHz": [{"atom": "As97", "isotope": "As-75", "isotropic": 29.2, "principal_values": [-189.1, -174.9, 451.5]}, {"atom": "As83", "isotope": "As-75", "isotropic": 44.0, "principal_values": [19.7, 20.8, 91.4]}, {"atom": "As82", "isotope": "As-75", "isotropic": 41.0, "principal_values": [19.2, 20.2, 83.6]}, {"atom": "Ga90", "isotope": "Ga-69", "isotropic": -37.5, "principal_values": [-44.2, -41.3, -27.0]}], "localised_orbitals": [{"eV": 0.55, "spin": "down", "filling": 0.0, "share_on_the_near_atoms": 0.71, "largest_shares": {"As97": 0.47, "O248": 0.07}}], "included_correction_for_periodic_images_eV": 0.03, "near_atoms_angstrom": {"O248": [-0.02, -0.19, -0.09], "Al113": [-0.41, 0.26, 1.54], "As97": [-0.85, 0.73, -1.34], "O214": [0.75, 1.71, 1.86], "O186": [-1.99, 1.16, 1.36], "O222": [-0.85, -0.88, 2.74], "O201": [2.47, -0.43, 1.72], "Ga90": [0.79, 2.15, -2.53], "Al135": [0.99, 3.21, 0.78], "Al179": [2.44, 1.18, 2.19], "In89": [-2.53, -1.05, -2.37], "Al162": [-2.17, 2.96, 1.23], "As98": [2.51, 2.86, -0.98], "As100": [2.62, -2.86, -0.77], "Al223": [-3.48, 0.3, 1.88], "O153": [-0.61, 3.91, 1.12], "Ga92": [0.77, -3.58, -2.35], "O172": [2.33, 1.92, 3.87], "Al184": [0.69, 2.53, 4.27], "O187": [-0.79, 1.71, 4.71], "O215": [-0.03, 4.03, 3.87], "O221": [1.2, 2.56, 6.04]}}, "change of HSE06's formation energy in a cell of twice the area, eV": 0.01, "higher_forms_without_the_electronic_search": {"HSE06": [{"eV_higher": 0.11, "net_spin_moment_mu_B": 1, "new_bonds_angstrom": {"As97–As100": 2.54, "As100–O248": 1.74, "Al117–O248": 1.83}, "broken_bonds_angstrom": {"As100–As103": 4.31}}], "r²SCAN": [{"eV_higher": 0.09, "net_spin_moment_mu_B": 1, "new_bonds_angstrom": {"As97–As100": 2.56, "As100–O248": 1.74, "Al117–O248": 1.84}, "broken_bonds_angstrom": {"As100–As103": 4.27}}, {"eV_higher": 0.57, "net_spin_moment_mu_B": 1, "new_bonds_angstrom": {"As97–O248": 1.75, "Al113–O248": 1.7}, "broken_bonds_angstrom": {"As97–Al113": 3.21, "Al184–O214": 2.66}}, {"eV_higher": 0.61, "net_spin_moment_mu_B": 1, "new_bonds_angstrom": {"As81–As97": 2.42, "In89–Ga90": 2.79, "Ga90–O248": 1.82, "As97–As98": 2.47, "As97–Al135": 2.74, "Al113–O248": 1.71}, "broken_bonds_angstrom": {"As81–Ga90": 4.0, "In89–As97": 4.45, "Ga90–As98": 3.31, "As97–Al113": 4.0, "Al184–O214": 2.77}}, {"eV_higher": 0.86, "net_spin_moment_mu_B": 1, "new_bonds_angstrom": {"As81–As97": 2.46, "In89–O248": 2.06, "Al113–O248": 1.71}, "broken_bonds_angstrom": {"As81–Ga90": 3.43, "In89–As97": 3.43, "As97–Al113": 3.61, "Al184–O214": 3.02}}]}}, {"charge": "0", "formation_energy_eV": {"HSE06": -2.64, "HISS": -2.89, "r²SCAN": -2.76}, "in_HSE06": {"net_spin_moment_mu_B": 0, "atoms": [{"atom": "O248", "bonds_angstrom": {"Al113": 1.714, "As97": 1.822}, "bond_angles_degrees": [110.3], "iao_charge": -0.87}, {"atom": "As97", "bonds_angstrom": {"O248": 1.822, "Ga90": 2.419, "In89": 2.663}, "bond_angles_degrees": [92.9, 103.5, 112.4], "iao_charge": 0.27, "iao_charge_in_the_clean_stack": -0.35}, {"atom": "Al113", "bonds_angstrom": {"O222": 1.709, "O248": 1.714, "O186": 1.824, "O214": 1.95}, "bond_angles_degrees": [98.0, 99.1, 99.8, 102.8, 121.4, 129.7], "iao_charge": 1.34, "iao_charge_in_the_clean_stack": 1.07}], "new_bonds_angstrom": {"As97–O248": 1.82, "Al113–O248": 1.71}, "broken_bonds_angstrom": {"As97–Al113": 2.9}, "largest_move_of_a_host_atom_angstrom": {"within 5 Å": 1.68, "beyond": 0.3}, "included_correction_for_periodic_images_eV": -0.01, "near_atoms_angstrom": {"O248": [0.0, 0.0, 0.0], "Al113": [-0.41, 0.21, 1.65], "As97": [-0.94, 1.17, -1.04], "O186": [-2.03, 1.04, 1.56], "O214": [0.71, 1.75, 2.08], "O201": [2.38, -0.43, 1.74], "O222": [-0.81, -0.96, 2.83], "In89": [-2.32, -0.78, -2.22], "Ga90": [0.75, 2.11, -2.49], "Al135": [0.94, 3.18, 0.78], "Al179": [2.44, 1.18, 2.19], "Al162": [-2.11, 2.81, 1.1], "As98": [2.51, 2.85, -0.96], "As100": [2.67, -2.81, -0.75], "Al223": [-3.54, 0.2, 1.92], "O153": [-0.63, 3.92, 1.12], "Ga92": [0.79, -3.53, -2.33]}}, "change of HSE06's formation energy in a cell of twice the area, eV": -0.01, "higher_forms_without_the_electronic_search": {"r²SCAN": [{"eV_higher": 0.27, "net_spin_moment_mu_B": 0, "new_bonds_angstrom": {"As97–As100": 2.59, "As100–O248": 1.74, "Al117–O248": 1.83}, "broken_bonds_angstrom": {"As100–As103": 3.69}}, {"eV_higher": 0.54, "net_spin_moment_mu_B": 0, "new_bonds_angstrom": {"As97–O248": 1.79, "Al113–O248": 1.68, "O137–Al138": 2.2, "O187–Al230": 2.18, "Al189–O222": 2.07}, "broken_bonds_angstrom": {"As97–Al113": 3.15}}, {"eV_higher": 1.02, "net_spin_moment_mu_B": 0, "new_bonds_angstrom": {"As81–As97": 2.56, "In89–O248": 2.09, "Al113–O248": 1.7}, "broken_bonds_angstrom": {"As81–Ga90": 3.19, "As97–Al113": 3.42, "Al184–O214": 2.92}}, {"eV_higher": 1.08, "net_spin_moment_mu_B": 0, "new_bonds_angstrom": {"Ga92–O248": 1.86, "As100–Al117": 2.73, "As100–O248": 1.75}, "broken_bonds_angstrom": {"Ga92–As100": 3.29}}, {"eV_higher": 1.23, "net_spin_moment_mu_B": 0, "new_bonds_angstrom": {"In89–O248": 2.13, "As97–O248": 1.94, "Al113–O248": 1.78}, "broken_bonds_angstrom": {"In89–As97": 3.57, "Al113–O214": 2.85}}, {"eV_higher": 1.4, "net_spin_moment_mu_B": 0, "new_bonds_angstrom": {"Ga92–O248": 1.95, "As97–O248": 1.77}}]}}], "to_add_to_HSE06's_formation_energies_eV": {"with O from amorphous Al₂O₃ that is in equilibrium with the element Al": 5.0}, "agreement_of_the_functionals": {"formation_energies_of_one_sign": "3 of 3"}, "run_times": ["r²SCAN relaxation in our DFT code, 26 runs (247 to 248 atoms): 162 to 2,923 s each on 16 vCPUs (AMD EPYC, AMD EPYC 9755, Intel Xeon, Intel Xeon 6975P-C).", "search of the defect's forms with the learned potential PET-MAD, 2 runs (248 atoms): 394 to 453 s each on 16 vCPUs (AMD EPYC).", "r²SCAN single point with a search for lower states in our DFT code, 2 runs (247 to 248 atoms): 108 to 208 s each on 32 vCPUs (AMD EPYC).", "r²SCAN rough single points on the proposed forms in our DFT code, 4 runs (248 atoms): 116 to 504 s each on 16 vCPUs (AMD EPYC, Intel Xeon).", "relaxations with a learned potential, and not DFT, 4 runs (248 atoms): 6 to 17 s each on one shared H100.", "r²SCAN relaxation in our DFT code, 6 runs (247 to 248 atoms): 19 to 28 s each on one H100.", "r²SCAN single point with a search for lower states in our DFT code, 2 runs (248 atoms): 20 to 22 s each on one H100.", "HSE06 relaxation in our DFT code (247 atoms): 280 s on 32 vCPUs (AMD EPYC).", "HSE06 single point with a search for lower states in our DFT code (247 atoms): 54 s on one H200.", "HSE06 relaxation in our DFT code, 8 runs (248 to 495 atoms): 25 to 145 s each on one H100.", "HSE06 single point with a search for lower states in our DFT code, 5 runs (248 atoms): 56 to 66 s each on one H100.", "HISS single point with a search for lower states in our DFT code, 3 runs (248 atoms): 69 to 83 s each on one H100.", "HISS single point with a search for lower states in our DFT code (247 atoms): 81 s on one H200.", "TASK single point with a search for lower states in our DFT code, 3 runs (248 atoms): 15 to 22 s each on one H100.", "TASK single point with a search for lower states in our DFT code (247 atoms): 102 s on 32 vCPUs (AMD EPYC).", "HSE06 relaxation in our DFT code (494 atoms): 60 s on one H200."]}